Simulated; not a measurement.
{"formula": "Pd5Cu5Au2", "space_group": "C2/m", "property": "Bader charges", "method": {"name": "r²SCAN, with Bader's analysis of the density", "program": "our DFT code", "known_error": "In our tests on over 100 crystals, our DFT code's and VASP's mean charges of an element differed by 0.01 e in the median, and by about 0.3 e at most, in perchlorates, where our DFT code's match a calculation with all the electrons."}, "notes": ["Sites are numbered by element in the order of the structure's list, and are given only where an element's atoms differ by 0.05 e or more.", "A Bader charge is not an oxidation state: in a salt it's usually smaller, and in an alloy it also counts how the atoms share the space.", "Our own script averages the atoms' charges, and gives any maximum of the density on a bond between two like atoms of a non-metal or metalloid to those atoms.", "Electrons between the atoms, as in an electride, count as an atom's unless the density has a maximum there.", "The values leave out spin–orbit coupling."], "values": {"mean_charges_e": {"Pd": -0.16, "Cu": 0.3, "Au": -0.35}, "charges_of_unlike_sites_e": {"Pd1": -0.21, "Pd2": -0.13, "Pd3": -0.16}, "mean_basin_volumes_Å3": {"Pd": 15.4, "Cu": 11.2, "Au": 17.6}}, "structure": {"cell": {"a": 11.741, "b": 3.678, "c": 8.706, "beta": 116.52}, "sites": [["Pd", "2a", 0, 0, 0], ["Pd", "4i", 0.163, 0, 0.4964], ["Pd", "4i", 0.2441, 0, 0.2417], ["Cu", "2d", 0, 0.5, 0.5], ["Cu", "4i", 0.3328, 0, 0.9987], ["Cu", "4i", 0.4145, 0, 0.7514], ["Au", "4i", 0.0824, 0, 0.7541]], "relaxed_in": "r²SCAN", "starting_structure": "a calculated one from the Alexandria database"}, "ground_state": {"method": "r²SCAN", "program": "our DFT code", "energy_above_hull_meV_per_atom": 33, "magnetic_order": "none"}, "run_times": {"this_property": ["Our DFT code, r²SCAN single point with Bader charges (12 atoms, 525 k-points): 26 s on 16 vCPUs (AMD EPYC)."]}}